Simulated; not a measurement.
{"formula": "SbSI", "space_group": "Pnma", "property": "the electronic and static permittivities, Born charges and optical vibrations at Γ", "method": {"name": "the dielectric response, starting from the crystal as relaxed in r²SCAN+rVV10", "program": "our DFT code", "run_in": "r²SCAN+rVV10", "as_run": ["Our DFT code calculated the response to a field by perturbation theory in r²SCAN, and the vibrations at Γ from displacements in r²SCAN+rVV10, for the relaxed crystal."], "by_quantity": ["birefringence: r²SCAN, of the electrons alone, at long wavelengths; in size", "electronic permittivity: r²SCAN", "refractive index: r²SCAN, of the electrons alone, at long wavelengths"], "in_general": "Perturbation theory gives the electronic permittivity and, except in most magnets, the Born charges. Where it can't take the ground state's functional, another stands in. Harmonic vibrations give the ions' part. Against measurements, r²SCAN's electronic permittivity was typically 5% off (HSE06's 2%), at worst 31% high or 66% low, and the top frequency 3%. Across 120 crystals, r²SCAN's static permittivity was typically 4% off below 20, and 21% above. Our DFT code gives the electrons' response and force constants. A repeat uses VASP. Our own scripts take slopes where runs give only forces or Berry phases, impose symmetry and sum rules, find the modes, and apply Gonze and Lee's formulas."}, "notes": ["Our DFT code calculated the response to a field by perturbation theory in r²SCAN, and the vibrations at Γ from displacements in r²SCAN+rVV10, for the relaxed crystal."], "structure": {"cell": {"a": 8.633, "b": 4.087, "c": 10.227}, "sites": [["Sb", "4c", 0.1176, 0.25, 0.1238], ["S", "4c", 0.346, 0.25, 0.4548], ["I", "4c", 0.0088, 0.25, 0.6731]], "relaxed_in": "r²SCAN+rVV10", "starting_structure": "a measured one from the Crystallography Open Database"}, "values": {"electronic_permittivity": "9.06 (in r²SCAN)", "static_permittivity": 120.2, "refractive_index": "3.009 (in r²SCAN)", "birefringence": "0.952 (in r²SCAN)", "lowest_optical_vibration_at_Γ_in_cm⁻¹": 25, "highest_vibration_at_Γ_without_the_longitudinal_shift_in_cm⁻¹": 325, "highest_vibration_at_Γ_with_the_longitudinal_shift_in_cm⁻¹": 331}, "notes_on_the_results": {"notes": ["Electronic permittivity ε∞, with the ions held: 6.39 along a, 12.11 along b and 8.68 along c, with a mean of 9.06. Well below the gap and above the vibrations, the mean gives a refractive index of 3.009, and the birefringence is 0.952.", "Born charges in e, as means over directions: Sb +4.28 (principal values +1.96, +3.90 and +6.96), S −2.21 (principal values −3.89, −2.05 and −0.71), I −2.06 (principal values −3.08, −2.48 and −0.63).", "Static permittivity, with the ions free and the cell held: 8.49 along a, 335 along b and 17.5 along c, with a mean of 120. Of the 111 that the ions add to the mean, 105 comes from the vibration at 30 cm⁻¹ (kinetic energy 55% Sb and 44% I). The lowest vibration that adds 0.1 or more is at 29 cm⁻¹ (51% I, 39% Sb and 10% S), and adds 0.21. The polar vibrations' mean frequency, weighted by what each adds and taken over inverse squares, is 31 cm⁻¹.", "Optical vibrations at Γ, without the longitudinal shift, run from 25 to 325 cm⁻¹, and number 33. The lowest one's kinetic energy is 91% Sb, and the highest one's 90% S. With the field that a long polar wave brings, the highest frequency in any direction is 331 cm⁻¹, and that vibration's kinetic energy is 79% S and 21% Sb."]}, "run_times": {"this_calculation": ["Our DFT code, r²SCAN+rVV10 finite-difference Γ-point phonons with their ground state (12 atoms, 40 k-points): 4.5 min on 16 vCPUs (Intel Xeon).", "Our DFT code, r²SCAN DFPT permittivity and Born charges with their ground state (12 atoms, 40 k-points, 672-point k-mesh for the field's response in a reduced basis): 4.6 min on 16 vCPUs (AMD EPYC).", "Together these used 2.4 vCPU-hours."]}}